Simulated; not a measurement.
{"series": "Responses to fields and strains: AlN with n Mg on cation sites and n Hf on cation sites, in a cell of 48 formula units, as a film at +2% strain", "what_changes": "the number n", "about": "These values are gathered from the members' own records, and the series may have further members that aren't given here. A pair of members is compared in the methods that have both. The methods disagree on it if two put it in opposite orders, each by more than any stated margin, and it's otherwise too close to tell if one is within that margin. Signs are counted likewise. A percentage is null where the mean size is within the margin. Agreement between methods doesn't show that they're right.", "quantities": [{"quantity": "the wurtzite phase's static permittivity along c", "methods_and_checks": ["DFT, for one domain at 0 K, from structures that the learned potential PET-MAD proposed. Each functional has its own relaxations. Against measurements, the static permittivity of stress-free cells in r²SCAN+rVV10 had errors of −35 to +15% (9 values) in AlN and its alloys."], "members": [{"member": "n = 0 (Al48N48)", "r²SCAN+rVV10": 9.54, "r²SCAN": 9.54, "PBEsol": 10.27, "LDA": 9.99}, {"member": "n = 4 (Al40Mg4Hf4N48)", "r²SCAN+rVV10": 11.53, "r²SCAN": 11.52, "PBEsol": 12.48, "LDA": 12.19}, {"member": "n = 8 (Al32Mg8Hf8N48)", "r²SCAN+rVV10": 13.43, "r²SCAN": 13.32, "PBEsol": 14.61, "LDA": 14.48}], "agreement": {"margin": 0.05, "all methods": {"on_each_member's_sign": {"agree": 3, "disagree": 0}, "on_each_pair's_order": {"agree": 3, "disagree": 0}}, "r²SCAN against r²SCAN+rVV10": {"on_each_member's_sign": {"agree": 3, "disagree": 0}, "on_each_pair's_order": {"agree": 3, "disagree": 0}, "mean_difference": -0.04, "mean_absolute_difference_as_percent_of_the_mean_size": 0.3, "mean_absolute_difference_in_changes_between_members_as_percent_of_their_mean_size": 2.8}, "PBEsol against r²SCAN+rVV10": {"on_each_member's_sign": {"agree": 3, "disagree": 0}, "on_each_pair's_order": {"agree": 3, "disagree": 0}, "mean_difference": 0.953, "mean_absolute_difference_as_percent_of_the_mean_size": 8.3, "mean_absolute_difference_in_changes_between_members_as_percent_of_their_mean_size": 11.6}, "LDA against r²SCAN+rVV10": {"on_each_member's_sign": {"agree": 3, "disagree": 0}, "on_each_pair's_order": {"agree": 3, "disagree": 0}, "mean_difference": 0.72, "mean_absolute_difference_as_percent_of_the_mean_size": 6.3, "mean_absolute_difference_in_changes_between_members_as_percent_of_their_mean_size": 15.4}}}, {"quantity": "the wurtzite phase's e33, in C/m²", "methods_and_checks": ["DFT, for one domain at 0 K, from structures that the learned potential PET-MAD proposed. Each functional has its own relaxations. Against measurements, the constants e of stress-free cells in r²SCAN+rVV10 had errors of −13 to +24% (14 values) in AlN and its alloys."], "members": [{"member": "n = 0 (Al48N48)", "r²SCAN+rVV10": 1.9, "r²SCAN": 1.85, "PBEsol": 2.0, "LDA": 2.07}, {"member": "n = 4 (Al40Mg4Hf4N48)", "r²SCAN+rVV10": 2.44, "r²SCAN": 2.37, "PBEsol": 2.58, "LDA": 2.67}, {"member": "n = 8 (Al32Mg8Hf8N48)", "r²SCAN+rVV10": 3.1, "r²SCAN": 2.99, "PBEsol": 3.28, "LDA": 3.43}], "agreement": {"margin": 0.015, "all methods": {"on_each_member's_sign": {"agree": 3, "disagree": 0}, "on_each_pair's_order": {"agree": 3, "disagree": 0}}, "r²SCAN against r²SCAN+rVV10": {"on_each_member's_sign": {"agree": 3, "disagree": 0}, "on_each_pair's_order": {"agree": 3, "disagree": 0}, "mean_difference": -0.0767, "mean_absolute_difference_as_percent_of_the_mean_size": 3.1, "mean_absolute_difference_in_changes_between_members_as_percent_of_their_mean_size": 5.0}, "PBEsol against r²SCAN+rVV10": {"on_each_member's_sign": {"agree": 3, "disagree": 0}, "on_each_pair's_order": {"agree": 3, "disagree": 0}, "mean_difference": 0.14, "mean_absolute_difference_as_percent_of_the_mean_size": 5.6, "mean_absolute_difference_in_changes_between_members_as_percent_of_their_mean_size": 6.7}, "LDA against r²SCAN+rVV10": {"on_each_member's_sign": {"agree": 3, "disagree": 0}, "on_each_pair's_order": {"agree": 3, "disagree": 0}, "mean_difference": 0.243, "mean_absolute_difference_as_percent_of_the_mean_size": 9.8, "mean_absolute_difference_in_changes_between_members_as_percent_of_their_mean_size": 13.3}}}, {"quantity": "the wurtzite phase's d33 with its plane clamped, in pm/V", "methods_and_checks": ["DFT, for one domain at 0 K, from structures that the learned potential PET-MAD proposed. Each functional has its own relaxations. Against measurements, the constants d of stress-free cells in r²SCAN+rVV10 had errors of −22 to +28% (9 values) in AlN and its alloys."], "members": [{"member": "n = 0 (Al48N48)", "r²SCAN+rVV10": 5.85, "r²SCAN": 5.7, "PBEsol": 6.8, "LDA": 6.71}, {"member": "n = 4 (Al40Mg4Hf4N48)", "r²SCAN+rVV10": 9.91, "r²SCAN": 9.53, "PBEsol": 11.69, "LDA": 11.7}, {"member": "n = 8 (Al32Mg8Hf8N48)", "r²SCAN+rVV10": 17.39, "r²SCAN": 16.52, "PBEsol": 21.11, "LDA": 21.44}], "agreement": {"margin": 0.05, "all methods": {"on_each_member's_sign": {"agree": 3, "disagree": 0}, "on_each_pair's_order": {"agree": 3, "disagree": 0}}, "r²SCAN against r²SCAN+rVV10": {"on_each_member's_sign": {"agree": 3, "disagree": 0}, "on_each_pair's_order": {"agree": 3, "disagree": 0}, "mean_difference": -0.467, "mean_absolute_difference_as_percent_of_the_mean_size": 4.2, "mean_absolute_difference_in_changes_between_members_as_percent_of_their_mean_size": 6.2}, "PBEsol against r²SCAN+rVV10": {"on_each_member's_sign": {"agree": 3, "disagree": 0}, "on_each_pair's_order": {"agree": 3, "disagree": 0}, "mean_difference": 2.15, "mean_absolute_difference_as_percent_of_the_mean_size": 19.5, "mean_absolute_difference_in_changes_between_members_as_percent_of_their_mean_size": 24.0}, "LDA against r²SCAN+rVV10": {"on_each_member's_sign": {"agree": 3, "disagree": 0}, "on_each_pair's_order": {"agree": 3, "disagree": 0}, "mean_difference": 2.23, "mean_absolute_difference_as_percent_of_the_mean_size": 20.2, "mean_absolute_difference_in_changes_between_members_as_percent_of_their_mean_size": 27.6}}}, {"quantity": "the wurtzite phase's thickness coupling kt², in %", "methods_and_checks": ["DFT, for one domain at 0 K, from structures that the learned potential PET-MAD proposed. Each functional has its own relaxations. Against measurements, the coupling of stress-free cells in r²SCAN+rVV10 had errors of −4 to +94% (7 values) in AlN and its alloys."], "members": [{"member": "n = 0 (Al48N48)", "r²SCAN+rVV10": 11.6, "r²SCAN": 11.1, "PBEsol": 13.0, "LDA": 13.6}, {"member": "n = 4 (Al40Mg4Hf4N48)", "r²SCAN+rVV10": 19.2, "r²SCAN": 18.1, "PBEsol": 21.4, "LDA": 22.5}, {"member": "n = 8 (Al32Mg8Hf8N48)", "r²SCAN+rVV10": 31.2, "r²SCAN": 29.5, "PBEsol": 34.8, "LDA": 36.5}], "agreement": {"margin": 0.15, "all methods": {"on_each_member's_sign": {"agree": 3, "disagree": 0}, "on_each_pair's_order": {"agree": 3, "disagree": 0}}, "r²SCAN against r²SCAN+rVV10": {"on_each_member's_sign": {"agree": 3, "disagree": 0}, "on_each_pair's_order": {"agree": 3, "disagree": 0}, "mean_difference": -1.1, "mean_absolute_difference_as_percent_of_the_mean_size": 5.3, "mean_absolute_difference_in_changes_between_members_as_percent_of_their_mean_size": 6.1}, "PBEsol against r²SCAN+rVV10": {"on_each_member's_sign": {"agree": 3, "disagree": 0}, "on_each_pair's_order": {"agree": 3, "disagree": 0}, "mean_difference": 2.4, "mean_absolute_difference_as_percent_of_the_mean_size": 11.6, "mean_absolute_difference_in_changes_between_members_as_percent_of_their_mean_size": 11.2}, "LDA against r²SCAN+rVV10": {"on_each_member's_sign": {"agree": 3, "disagree": 0}, "on_each_pair's_order": {"agree": 3, "disagree": 0}, "mean_difference": 3.53, "mean_absolute_difference_as_percent_of_the_mean_size": 17.1, "mean_absolute_difference_in_changes_between_members_as_percent_of_their_mean_size": 16.8}}}, {"quantity": "the wurtzite phase's C33, in GPa", "methods_and_checks": ["DFT, for one domain at 0 K, from structures that the learned potential PET-MAD proposed. Each functional has its own relaxations. Against measurements, the stiffness of stress-free cells in r²SCAN+rVV10 had errors of −16 to +14% (19 values) in AlN and its alloys."], "members": [{"member": "n = 0 (Al48N48)", "r²SCAN+rVV10": 324.0, "r²SCAN": 325.0, "PBEsol": 295.0, "LDA": 308.0}, {"member": "n = 4 (Al40Mg4Hf4N48)", "r²SCAN+rVV10": 246.0, "r²SCAN": 249.0, "PBEsol": 221.0, "LDA": 229.0}, {"member": "n = 8 (Al32Mg8Hf8N48)", "r²SCAN+rVV10": 178.0, "r²SCAN": 181.0, "PBEsol": 155.0, "LDA": 160.0}], "agreement": {"margin": 1.5, "all methods": {"on_each_member's_sign": {"agree": 3, "disagree": 0}, "on_each_pair's_order": {"agree": 3, "disagree": 0}}, "r²SCAN against r²SCAN+rVV10": {"on_each_member's_sign": {"agree": 3, "disagree": 0}, "on_each_pair's_order": {"agree": 3, "disagree": 0}, "mean_difference": 2.33, "mean_absolute_difference_as_percent_of_the_mean_size": 0.9, "mean_absolute_difference_in_changes_between_members_as_percent_of_their_mean_size": 1.4}, "PBEsol against r²SCAN+rVV10": {"on_each_member's_sign": {"agree": 3, "disagree": 0}, "on_each_pair's_order": {"agree": 3, "disagree": 0}, "mean_difference": -25.7, "mean_absolute_difference_as_percent_of_the_mean_size": 10.3, "mean_absolute_difference_in_changes_between_members_as_percent_of_their_mean_size": 4.1}, "LDA against r²SCAN+rVV10": {"on_each_member's_sign": {"agree": 3, "disagree": 0}, "on_each_pair's_order": {"agree": 3, "disagree": 0}, "mean_difference": -17.0, "mean_absolute_difference_as_percent_of_the_mean_size": 6.8, "mean_absolute_difference_in_changes_between_members_as_percent_of_their_mean_size": 1.4}}}]}